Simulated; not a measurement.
{"formula": "BaEu2ZnO5", "space_group": "Pnma", "property": "relaxed structure and ground state", "method": {"name": "PBE0", "program": "dft", "in_general": "The crystal is relaxed with density functional theory in a plane-wave PAW code, using PBE0, a hybrid functional with a quarter of exact exchange, with spin. DFT starts from a learned potential's guess (PET-MAD or PET-OMat) where that lies near the starting structure, and from the starting structure too where the guess goes far. A few collinear magnetic orders are tried wherever a moment survives, and the relaxation keeps the starting symmetry unless such an order lowers it. All this is at 0 K, for perfectly ordered crystals, without zero-point energy, spin–orbit coupling, a Hubbard U or long-range dispersion forces. Here r²SCAN relaxes each crystal first and searches its magnetic orders. PBE0 then relaxes it again on a coarser k-mesh, and its energy is corrected to the usual mesh by the change that r²SCAN shows between the two. In HSE06, where we tested it, that leaves an error of about 2 meV per atom in an insulator, and up to 20 in a metal. Where both functionals give a crystal no moments and a gap of over 0.15 eV, and r²SCAN shows that the coarser mesh displaces its structure, that is corrected in the same way."}, "notes": ["Eu's 4f electrons are in the valence. Functionals often place such levels poorly, and we haven't tested PBE0 on them."], "caution": "Some of these results are doubtful; see the notes after them.", "values": {"volume_Å3_per_atom": 14.41, "density_g_per_cm3": 7.51, "formation_energy_eV_per_atom": -2.598, "band_gap_eV": 3.93, "least_direct_gap_eV": 3.93, "magnetic_order": "antiferromagnetic", "net_spin_moment_μB_per_formula_unit": 0.0, "largest_atomic_spin_moment_μB": 5.9}, "structure": {"cell": {"a": 12.504, "b": 5.77, "c": 7.192}, "sites": [["Ba", "4c", 0.1003, 0.25, 0.0744], ["Eu", "4c", 0.2088, 0.25, 0.6168], ["Eu", "4c", 0.4261, 0.25, 0.8963], ["Zn", "4c", 0.3509, 0.25, 0.3068], ["O", "4c", 0.4021, 0.25, 0.5669], ["O", "8d", 0.0662, 0.5045, 0.6657], ["O", "8d", 0.225, 0.0034, 0.3531]], "relaxed_in": "PBE0", "starting_structure": "a measured one from the Crystallography Open Database", "before_relaxation": {"space_group": "Pnma", "cell": {"a": 12.536, "b": 5.791, "c": 7.179}, "sites": [["Ba", "4c", 0.0991, 0.25, 0.0762], ["Eu", "4c", 0.2075, 0.25, 0.6182], ["Eu", "4c", 0.4253, 0.25, 0.8977], ["Zn", "4c", 0.3503, 0.25, 0.3092], ["O", "4c", 0.4022, 0.25, 0.5833], ["O", "8d", 0.0632, 0.5052, 0.6662], ["O", "8d", 0.2216, 0.0025, 0.353]]}}, "measured": ["Measured at an unlisted temperature: a = 12.536 Å, b = 5.791 Å and c = 7.179 Å (Kaduk et al., Journal of Research of the National Institute of Standards and Technology, 1999; COD 1521348). The relaxed volume is 0.4% smaller. In the measured cell, the relaxed fractional coordinates put every atom within 0.12 Å of its measured place."], "notes_on_the_results": {"notes": ["Relaxed BaEu₂ZnO₅: space group Pnma, 36 atoms in the primitive cell, 14.41 Å³ per atom, 7.51 g/cm³", "Neighbours: Ba has 11 O at 2.68 to 3.31 Å and 1 Zn at 3.23 Å. Eu1 and Eu2 have 7 O at 2.33 to 2.44 Å and 1 Zn at 2.85 to 3.10 Å. Zn has 5 O (1 at 1.98, 2 at 2.03 and 2 at 2.15 Å) and 2 Eu at 2.85 and 3.10 Å [ZnO₅ square pyramid]. O1 has 1 Zn at 1.98 Å, 2 Eu at 2.39 and 2.44 Å and 3 Ba (1 at 2.68 and 2 at 2.89 Å). O2 and O3 have 1 Zn at 2.03 to 2.15 Å, 3 Eu at 2.33 to 2.41 Å and 2 Ba at 2.91 to 3.31 Å. The shortest Eu–Eu distance is 3.38 Å, Ba–Eu 3.56 Å and Ba–Ba 3.97 Å.", "Formation energy: −2.598 eV per atom, from bcc Ba (space group Im-3m), distorted bcc Eu (space group Cmme, antiferromagnetic in the lowest state that our search found in PBE0), hcp Zn (space group P6_3/mmc) and O₂ molecules.", "A moment of about 6 μB marks Eu as trivalent, or nearly so. The real trivalent ion has no moment in its ground state, since its orbital moment, which is left out here, cancels its spin. Functionals also tend to put its one empty majority-spin 4f level too low, which can make a gap far too narrow.", "Magnetism: antiferromagnetic, with no net moment. Spins are opposed in all of the Eu1–Eu2 pairs at 3.38 Å and in none at 3.54 Å. The pairs that O bridges at over 140° are Eu–O–Eu at 4.72 Å (164°), half opposed. The moments within atomic spheres, whose radii are about 0.4 of each atom's shortest bond and so grow with it, are Eu1 ±5.90, Eu2 ±5.90 μB. r²SCAN searched the magnetic orders from 52 collinear starts, and its best with opposed spins was then relaxed in PBE0, as were parallel spins. In PBE0 it lies 1.6 meV per Eu below them. In r²SCAN itself, the best order with opposed spins lies 1.1 meV per Eu above parallel spins.", "r²SCAN had relaxed the crystal to 14.47 Å³ per atom.", "Band gap (PBE0): 3.93 eV, direct. That is in the zone of the magnetic cell, which is twice as large as the crystal's primitive cell and folds its bands. On this structure r²SCAN's gap is 0.43 eV, and direct."], "on_the_method": {"caveats": ["A moment of about 6 μB marks Eu as trivalent, or nearly so. The real trivalent ion has no moment in its ground state, since its orbital moment, which is left out here, cancels its spin. Functionals also tend to put its one empty majority-spin 4f level too low, which can make a gap far too narrow."]}}, "run_times": {"this_calculation": ["The learned potential PET-OMat, first guess at the structure, which DFT may not use (36 atoms): 14 s on 4 vCPUs (AMD EPYC).", "r²SCAN single point, 3 runs (spin-polarised): from 17 s (36 atoms, 4 k-points) to 56 s (36 atoms, 16 k-points) on 4 vCPUs (AMD EPYC), summing to 2.0 min.", "r²SCAN single point, 61 runs (spin-polarised): from 11 s (36 atoms, 24 k-points, light settings) to 2.0 min (72 atoms, 48 k-points) on 16 vCPUs, summing to 29 min.", "r²SCAN relaxation (36 atoms, 40 k-points, spin-polarised, 5 steps): 41 s on 16 vCPUs (AMD EPYC).", "PBE0 single point (36 atoms, 4 k-points, spin-polarised): 48 s on 16 vCPUs (AMD EPYC).", "PBE0 single point, 2 runs (72 atoms, spin-polarised): 1.9 min (4 k-points) and 2.2 min (2 k-points) on 32 vCPUs (Intel Xeon).", "PBEsol+U single point, 4 runs (spin-polarised): from 21 s (36 atoms, 6 k-points) to 44 s (72 atoms, 4 k-points) on 4 vCPUs (AMD EPYC), summing to 2.1 min.", "PBEsol+U search for the lowest filling of the orbitals (36 atoms, 6 k-points, spin-polarised, light settings): 6.0 min on 4 vCPUs (AMD EPYC).", "PBEsol+U search for the lowest filling of the orbitals (72 atoms, 4 k-points, spin-polarised, light settings): 4.4 min on 16 vCPUs (AMD EPYC).", "PBE0 single point (36 atoms, 4 k-points, spin-polarised): 16 min on 16 vCPUs (Intel Xeon).", "PBE0 single point (72 atoms, 2 k-points, spin-polarised): 17 min on 32 vCPUs (AMD EPYC).", "PBE0 relaxation (72 atoms, 2 k-points, spin-polarised, 6 steps): 1.8 min on 32 vCPUs (AMD EPYC).", "PBE0 relaxation (36 atoms, 4 k-points, spin-polarised, 6 steps): 6.3 min on 16 vCPUs (Intel Xeon).", "r²SCAN single point with band energies, 2 runs (72 atoms, 54 k-points, spin-polarised): 3.3 min (bands at 46 k-points) and 3.7 min (bands at 14 k-points) on 16 vCPUs.", "Together these used 30 vCPU-hours."]}}